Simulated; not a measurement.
{"formula": "RbNa8Ga3P6", "space_group": "Pnma", "property": "Bader charges", "method": {"name": "r²SCAN, with Bader's analysis of the density", "program": "our DFT code", "known_error": "In our tests on over 100 crystals, our DFT code's and VASP's mean charges of an element differed by 0.01 e in the median, and by about 0.3 e at most, in perchlorates, where our DFT code's match a calculation with all the electrons."}, "notes": ["Sites are numbered by element in the order of the structure's list, and are given only where an element's atoms differ by 0.05 e or more.", "A Bader charge is not an oxidation state: in a salt it's usually smaller, and in an alloy it also counts how the atoms share the space.", "Our own script averages the atoms' charges, and gives any maximum of the density on a bond between two like atoms of a non-metal or metalloid to those atoms.", "The remaining notes are on the crystal's structure and ground state.", "The gap in r²SCAN is typically 20 to 30% too narrow, by our tests."], "values": {"mean_charges_e": {"Rb": 0.75, "Na": 0.82, "Ga": 0.52, "P": -1.48}, "charges_of_unlike_sites_e": {"Ga1": 0.5, "Ga2": 0.51, "Ga3": 0.55, "P1": -1.58, "P2": -1.34, "P3": -1.37, "P4": -1.7, "P5": -1.63, "P6": -1.3}, "mean_basin_volumes_Å3": {"Rb": 28.6, "Na": 10.5, "Ga": 19.9, "P": 41.8}}, "structure": {"cell": {"a": 22.242, "b": 4.661, "c": 16.337}, "sites": [["Rb", "4c", 0.0005, 0.25, 0.1921], ["Na", "4c", 0.0404, 0.25, 0.4433], ["Na", "4c", 0.0521, 0.25, 0.9676], ["Na", "4c", 0.0568, 0.25, 0.6492], ["Na", "4c", 0.1807, 0.25, 0.079], ["Na", "4c", 0.1811, 0.25, 0.3075], ["Na", "4c", 0.1915, 0.25, 0.5424], ["Na", "4c", 0.3366, 0.25, 0.2006], ["Na", "4c", 0.3398, 0.25, 0.4192], ["Ga", "4c", 0.2163, 0.25, 0.8092], ["Ga", "4c", 0.3643, 0.25, 0.931], ["Ga", "4c", 0.3727, 0.25, 0.6905], ["P", "4c", 0.1158, 0.25, 0.8081], ["P", "4c", 0.2613, 0.25, 0.9357], ["P", "4c", 0.2681, 0.25, 0.6868], ["P", "4c", 0.4102, 0.25, 0.054], ["P", "4c", 0.4165, 0.25, 0.566], ["P", "4c", 0.4235, 0.25, 0.8154]], "relaxed_in": "r²SCAN", "starting_structure": "a measured one from the Crystallography Open Database"}, "ground_state": {"method": "r²SCAN", "program": "our DFT code", "energy_above_hull_meV_per_atom": 0, "magnetic_order": "none"}, "run_times": {"this_property": ["Our DFT code, r²SCAN single point with Bader charges (72 atoms, 28 k-points): 86 s on 16 vCPUs (AMD EPYC)."]}}